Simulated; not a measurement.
{"formula": "AgIr(SO4)2", "space_group": "C2/m", "property": "point defect", "of": {"defect": "Fe on Ir's site"}, "method": {"name": "r²SCAN supercell at one k-point, searched from several starting structures in PBEsol, corrected for its size, and set against HSE06's band edges", "program": "VASP 6.6.1, with our DFT code for the band edges and the permittivity, and pydefect 0.10.1 for the correction", "known_error": "Twenty-nine levels of Ti to Cu, nearly all in tetrahedral semiconductors, were 0.2 eV from measured ones on average, but both in gaps of over 3.5 eV were 0.8 too high; formation energies were 0.5 eV off for Schottky and Frenkel pairs, nearly all in halides, and a like calculation of neutral oxygen vacancies was 0.8 eV off."}, "notes": ["Charges from +1 to −3 were calculated, in a supercell of 96 atoms whose images lie 10.5 Å apart. There, at one mean-value k-point, away from Γ, VASP relaxed 24 defect structures with PBEsol, and then, with r²SCAN, the best at each charge that the defect held. A relaxation stops, often at its first step in the second functional, once it is predicted to gain under 4 meV more in the first or 8 meV in the second, and that gain is counted. One that runs out of steps may have up to 50 meV left. The size correction (after Kumagai and Oba) uses a static permittivity of 5.0 to 9.9 by axis.", "Only the nearest neighbours are listed, so longer bonds may be left out.", "The remaining notes are on the crystal's structure and ground state.", "r²SCAN puts Cu's and Ag's filled d levels too high, so such a compound's gap is typically 0.8 to 1.5 eV too narrow, and can close."], "caution": "Some of these results are doubtful; see the notes after them.", "values": {"stable_charges": null, "transition_levels": null, "formation_energy_with_fermi_level_at_valence_band_top_eV": null, "formation_energy_with_fermi_level_in_mid_gap_eV": null}, "structure": {"cell": {"a": 7.971, "b": 5.164, "c": 7.334, "beta": 93.21}, "sites": [["Ag", "2a", 0, 0, 0], ["Ir", "2c", 0, 0, 0.5], ["S", "4i", 0.3666, 0, 0.7143], ["O", "4i", 0.2544, 0, 0.5464], ["O", "4i", 0.2884, 0, 0.8865], ["O", "8j", 0.0209, 0.2643, 0.2932]], "relaxed_in": "r²SCAN", "starting_structure": "a calculated one, made by putting other elements into a structure from the Materials Project or the Crystallography Open Database and relaxing it with the learned potential PET-OMat"}, "ground_state": {"method": "r²SCAN", "program": "our DFT code", "energy_above_hull_meV_per_atom": 0, "magnetic_order": "none"}, "notes_on_the_results": {"notes": ["The band edges are HSE06's, by our DFT code, 3.6 eV apart. Aligned by the mean electrostatic potential, HSE06's valence-band top lies 0.92 eV below r²SCAN's, and its conduction-band bottom 0.59 eV above r²SCAN's, whose gap is 2.11 eV with the supercell's settings. These values leave out spin–orbit coupling, which hardly changes the ground state's gap. Unless it is said below, a deep level stays put while those edges move, so its depth changes by that edge's shift.", "The defect's levels aren't settled, since at a charge of 0 and −2 a run didn't finish or didn't settle.", "The study goes on without counting those runs of the defect, so none of the numbers below is settled. That leaves no calculated state at a charge of −2, though one there may be stable. It may lie far lower, so any formation energy below may be far too high, and any charge beyond those that were calculated is a guess. As the Fermi level rises through the gap, the defect's charge goes from 0 to −1. (0/−1) lies 0.45 eV above the valence-band top and 3.18 eV below the conduction-band bottom.", "At a charge of −1, with four unpaired electrons and 94% of the atoms' spin on one Fe, it has 6 O at 2.04 to 2.13 Å, where Ir had 6 O at 2.05 Å. At a charge of 0, with one unpaired electron and 95% of the atoms' spin on one Fe, it has 6 O at 1.95 Å, where Ir had 6 O at 2.05 Å.", "Formation energy, not settled: 0.02 eV with the Fermi level in mid-gap (1.39 eV at the valence-band top and −1.79 eV at the conduction-band bottom), under the conditions of growth that favour the defect most, with chemical potentials, counted from the elements at 0 K, of −3.56 eV for Fe and −0.14 eV for Ir, in equilibrium with solid IrO₂ from the Materials Project, solid Ir₂S₃ from the Materials Project, solid Ag₂S₂O₇ from the Materials Project and solid Fe₂(SO₄)₃ from the Materials Project. Where the energy is below zero, the defect would form until it had moved the Fermi level.", "At a charge of 0 and −2 at least one starting structure didn't settle, or rearranged the whole cell, and is left out. Where Fe has a partly filled d or f shell, its levels are less sure, since r²SCAN misplaces such a shell. At a charge of 0 a state with three unpaired electrons lay lowest in PBEsol, but had some of its charge in a band. So the one that was kept, with one unpaired electron, may be an excited state, and that charge more stable than it seems. (0/−1) lies inside r²SCAN's own valence band, and is in the gap only if it really stays put while that edge moves to HSE06's."]}, "run_times": {"this_property": ["Our DFT code, r²SCAN single point (12 atoms, 64 k-points): 7 s on 4 vCPUs (Intel Xeon 6975P-C).", "Our DFT code, HSE06 single point with band energies (12 atoms, 64 k-points, bands at 3 k-points): 55 s on 16 vCPUs (Intel Xeon).", "Our DFT code, r²SCAN single point with band energies (12 atoms, 147 k-points, bands at 4 k-points): 7 s on 4 vCPUs (AMD EPYC 9R45).", "Our DFT code, r²SCAN DFPT Γ-point phonons, permittivity and Born charges with their ground state (12 atoms, 96 k-points, further k-points of its own for the field's response): 40 s on 16 vCPUs (AMD EPYC).", "pydefect, finite-size charge corrections, 20 runs: 2 to 4 s each on 4 vCPUs, summing to 49 s.", "Its runs, timed or not, include those on the perfect crystal, and any on an element, but not those behind its hull of competing phases."]}}